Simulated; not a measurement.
{"formula": "ErSi2", "space_group": "P6/mmm", "property": "relaxed structure and ground state", "method": {"name": "vdW-DF3-opt2", "program": "VASP 6.6.1", "in_general": "The crystal is relaxed with density functional theory in VASP, a plane-wave PAW code, using vdW-DF3-opt2, a nonlocal van der Waals functional, with spin. DFT starts from a learned potential's guess (PET-MAD or PET-OMat) where that lies near the starting structure, and from the starting structure too where the guess goes far. A few collinear magnetic orders are tried wherever a moment survives, and the relaxation keeps the starting symmetry unless such an order lowers it. All this is at 0 K, for perfectly ordered crystals, without zero-point energy, spin–orbit coupling or a Hubbard U. VASP gives the energies, forces and stresses, and our own optimiser moves the atoms and the cell, with the stress corrected for the finite cutoff.", "caveats": ["Holding 4f in the core can leave false steps in formation energy against La and Lu, which keep it in the valence. We haven't measured them in vdW-DF3-opt2. A frozen 4f shell overstates the lanthanides' contraction. In our r²SCAN tests against measured cells, insulators' volumes were typically 2% too large with Pr or Nd and 1 to 2% too small with Dy to Tm, against 0.5% too large with Y, La or Lu.", "The real crystal lacks some of its Si. This is the ideal structure, with none missing.", "Our PAW files hold the 4f electrons of Er in the core, as those of a trivalent ion, so its 4f moments and levels are left out unless a method treats that shell by name."]}, "notes": ["Er is calculated as trivalent, with its 4f electrons held in the core, so their moment and levels are left out.", "Holding 4f in the core can leave false steps in formation energy against La and Lu, which keep it in the valence. We haven't measured them in vdW-DF3-opt2. A frozen 4f shell overstates the lanthanides' contraction. In our r²SCAN tests against measured cells, insulators' volumes were typically 2% too large with Pr or Nd and 1 to 2% too small with Dy to Tm, against 0.5% too large with Y, La or Lu."], "structure": {"cell": {"a": 4.081, "c": 3.826}, "sites": [["Er", "1a", 0, 0, 0], ["Si", "2d", "1/3", "2/3", 0.5]], "relaxed_in": "vdW-DF3-opt2", "starting_structure": "a calculated one from the Materials Project", "before_relaxation": {"space_group": "P6/mmm", "cell": {"a": 4.07, "c": 3.862}, "sites": [["Er", "1a", 0, 0, 0], ["Si", "2d", "1/3", "2/3", 0.5]]}}, "values": {"volume_Å3_per_atom": 18.4, "density_g_per_cm3": 6.72, "formation_energy_eV_per_atom": -0.504, "band_gap_eV": 0.0, "magnetic_order_without_4f_moments": "none"}, "notes_on_the_results": {"notes": ["Relaxed ErSi₂: space group P6/mmm, 3 atoms in the primitive cell, 18.40 Å³ per atom, 6.72 g/cm³", "Neighbours: Er has 12 Si at 3.04 Å. Si has 3 Si at 2.36 Å and 6 Er at 3.04 Å. The shortest Er–Er distance is 3.83 Å.", "Formation energy: −0.504 eV per atom, from hcp Er (space group P6_3/mmc) and Si (space group Fd-3m).", "Magnetism: no moments. No lower state came from starting with parallel spins. Er's 4f moment is left out, since its 4f electrons are held in the core.", "Band gap (vdW-DF3-opt2): none, so it is a metal. The density of states at the Fermi level, averaged over about 0.1 eV, is 0.64 per eV per atom."]}, "run_times": {"this_calculation": ["The learned potential PET-OMat, first guess at the structure, which DFT may not use (3 atoms): 8 s on 4 vCPUs (AMD EPYC).", "VASP, vdW-DF3-opt2 single point, 3 runs (3 atoms, light settings): from 12 s (8×8×8 k-mesh) to 19 s (5×5×5 k-mesh, spin-polarised) on 16 vCPUs (AMD EPYC), summing to 45 s.", "The learned potential PET-OMat, finite-difference Hessian to precondition DFT's relaxation, 2 runs (3 atoms): 11 to 13 s each on 4 vCPUs (AMD EPYC).", "VASP, vdW-DF3-opt2 relaxation, 2 runs (3 atoms): 42 s (392 k-points, 4 steps) and 59 s (2,366 k-points, 3 steps) on 16 vCPUs (AMD EPYC).", "VASP, vdW-DF3-opt2 single point with band energies (3 atoms, 10×10×10 k-mesh, bands at 188 k-points): 26 s on 16 vCPUs (Intel Xeon).", "Together these used 48 vCPU-minutes."]}}